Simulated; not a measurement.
{"formula": "Ba2LuNpO6", "space_group": "Fm-3m", "property": "relaxed structure and formation energy", "method": {"name": "r²SCAN", "program": "dft", "known_error": "On compounds of Pa to Cm in our tests, with or without rVV10, it missed over 50 measured formation enthalpies by 0.07 to 0.08 eV per atom and 147 volumes by 2.2% on average."}, "notes": ["A learned potential took the relaxation's first steps, and DFT finished it. No distortion of lower symmetry was looked for, except any that an order of spins or orbitals brings, so the crystal may be unstable against one.", "The values with spin–orbit coupling rest on a further run, with no atom moved and the spins started along c. All the others leave it out. With Pa to Cm we haven't tested the coupling's effect on the formation energy against measurement, and it can differ much between functionals and between programs.", "The hull is built from a list of measured and predicted phases of these elements, in the same method. Most of those were relaxed by a learned potential and then loosely by DFT, which in a few left the potential's cell as it was.", "In our tests the cohesive energies of Th to Cm missed by up to 1 eV per atom.", "The formation energy is relative to bcc Ba, hcp Lu (ferromagnetic in r²SCAN, unlike the real metal; the moments lower that metal by about 25 meV per Lu atom), α-Np and O₂ molecules.", "Our list of phases has no other structure of this formula, so none was compared.", "A partly filled 5f shell has several states in r²SCAN, and a calculation can end in one that is up to 0.1 eV per atom above the lowest, with another gap and another ranking of the magnetic orders.", "The moments on neptunium are the spins alone, without the orbital moment, which opposes the spin and is usually as large or larger. The real moments on neptunium, and their order, may be quite different, or they may vanish.", "Neptunium has no stable isotope, so this crystal is radioactive.", "Its gap is called direct or indirect in the zone of the magnetic cell, which is twice as large as the crystal's primitive cell and folds its bands. r²SCAN puts the filled 5f levels of neptunium too high and the empty ones too low, so the real gap may be much wider than r²SCAN's, as it was by 1.5 to 2 eV in our tests of three dioxides.", "With spin–orbit coupling a gap in r²SCAN is usually too narrow, so it needn't be nearer the real one than the gap without.", "r²SCAN can choose the wrong magnetic order, or give one to a crystal that really has none."], "caution": "Some of these results are doubtful; see the notes after them.", "structure": {"cell": {"a": 8.643}, "sites": [["Ba", "8c", 0.25, 0.25, 0.25], ["Lu", "4a", 0, 0, 0], ["Np", "4b", 0.5, 0.5, 0.5], ["O", "24e", 0.2531, 0, 0]], "relaxed_in": "r²SCAN", "before_relaxation": {"source": "a guess, made by putting other elements into another crystal's structure, and relaxing or resizing it with learned potentials", "space_group": "Fm-3m", "cell": {"a": 8.592}, "sites": [["Ba", "8c", 0.25, 0.25, 0.25], ["Lu", "4a", 0, 0, 0], ["Np", "4b", 0.5, 0.5, 0.5], ["O", "24e", 0.2527, 0, 0]]}}, "values": {"formation_energy_eV_per_atom": -3.455, "energy_above_hull_meV_per_atom": 0, "cohesive_energy_eV_per_atom": 6.44, "band_gap_eV": 1.05, "gap_is_direct": true, "least_direct_gap_eV": 1.05, "density_g_per_cm3": 8.05, "volume_Å3_per_atom": 16.14, "magnetic_order": "antiferromagnetic", "kind_of_order_is_decided_in_this_method": true, "net_moment_μB_per_formula_unit": 0.0, "formation_energy_with_spin_orbit_eV_per_atom": -3.471, "band_gap_with_spin_orbit_eV": 0.89, "dimensions_of_bonding": 3, "is_polar": false, "nearest_neighbours_Å": {"Np–O": 2.13, "Lu–O": 2.19, "Ba–O": 3.06}, "neighbours": {"Ba": "12 O at 3.06 Å [BaO₁₂ cuboctahedron]", "Lu": "6 O at 2.19 Å [LuO₆ octahedron]", "Np": "6 O at 2.13 Å [NpO₆ octahedron]", "O": "1 Np at 2.13 Å, 1 Lu at 2.19 Å and 4 Ba at 3.06 Å"}, "shortest_distances_of_other_pairs_Å": {"Ba–Lu": 3.74, "Ba–Np": 3.74}, "lowest_mixture_of_other_formulas": [{"formula": "Ba3NpO6", "space_group": "P2_1/c", "share_of_atoms": 0.5, "formation_energy_eV_per_atom": -3.199, "structure_is_from": "our own calculations"}, {"formula": "Lu2O3", "space_group": "Ia-3", "share_of_atoms": 0.25, "formation_energy_eV_per_atom": -3.86, "structure_is_from": "the Materials Project"}, {"formula": "BaNpO3", "space_group": "Pnma", "share_of_atoms": 0.25, "formation_energy_eV_per_atom": -3.433, "structure_is_by_analogy": true}], "energy_above_that_mixture_meV_per_atom": -32}, "notes_on_the_results": {"notes": ["Through its 12 O, Ba shares faces with 6 Ba, 4 Lu and 4 Np, and corners with 12 Ba. Through its 6 O, Lu shares faces with 8 Ba, and corners with 6 Np. Through its 6 O, Np shares faces with 8 Ba, and corners with 6 Lu.", "The relaxed crystal is itself among the listed phases, one built by analogy with a form of Ba₂LuUO₆.", "In its magnetic order, a distortion strains the crystal by up to 0.4% and shifts atoms by up to 0.02 Å, which is averaged out in the structure that is given."]}, "run_times": {"relaxation_and_ground_state": ["The learned potential PET-OMat, first guess at the structure, which DFT may not use (10 atoms): 10 s on 4 vCPUs (AMD EPYC).", "r²SCAN single point, 12 runs: from 12 s (10 atoms, 5×5×5 k-mesh, spin-polarised, light settings) to 77 s (20 atoms, 108 k-points, spin-polarised, light settings) on 4 vCPUs (Intel Xeon), summing to 6.0 min.", "r²SCAN single point, 6 runs (20 atoms, 108 k-points, spin-polarised): from 10 s to 86 s (both of those: light settings) on 16 vCPUs, summing to 3.6 min.", "r²SCAN relaxation, 3 runs (spin-polarised): from 15 s (10 atoms, 6×6×6 k-mesh, 5 steps) to 90 s (20 atoms, 32 k-points, 6 steps) on 16 vCPUs, summing to 2.9 min.", "r²SCAN single point with band energies, 2 runs (20 atoms, 108 k-points, spin-polarised): 34 s (bands at 19 k-points) and 43 s (bands at 40 k-points) on 16 vCPUs (Intel Xeon).", "r²SCAN single point with band energies (20 atoms, 25 k-points, bands at 7 k-points, spin-polarised): 87 s on 4 vCPUs (Intel Xeon).", "r²SCAN+SOC single point with band energies, 2 runs (20 atoms, 25 k-points): 7.2 min (bands at 7 k-points) and 16 min (with a search for the band edges over many further k-points) on 16 vCPUs (Intel Xeon).", "Together these used 8.8 vCPU-hours."]}}